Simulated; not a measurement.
{"formula": "Rb3AuSn4", "space_group": "Pmmn", "property": "relaxed structure and formation energy", "method": {"name": "r²SCAN", "program": "dft", "known_error": "On alloys and other crystals with few anions or none in our tests, it missed measured formation enthalpies by 0.05 eV per atom and volumes by 1.5% on average. Its competing phases and elements may have used one too. Put on one zero, their energies agreed within 0.13 meV per atom in nine of ten, but about one magnetic run in fifty ended in another state."}, "notes": ["A learned potential took the relaxation's first steps, and DFT finished it. No distortion of lower symmetry was looked for, except any that an order of spins or orbitals brings, so the crystal may be unstable against one.", "The values with spin–orbit coupling rest on a further run, with no atom moved. All the others leave it out.", "The hull is built from a list of measured and predicted phases of these elements, in the same method. Most of those were relaxed by a learned potential and then loosely by DFT, which in a few left the potential's cell as it was.", "In our tests the cohesive energies of 22 transition metals missed by 0.4 eV per atom on average, and a compound carries its elements' errors in proportion.", "A label such as Rb1 counts that element's sites, in the structure's order.", "The formation energy is relative to bcc Rb, fcc Au and grey Sn.", "Our list of phases has no other structure of this formula, so none was compared.", "The relaxed crystal is itself among the listed phases, one from the Materials Project.", "In an intermetallic compound, boride, carbide or silicide of a transition metal, the gap in r²SCAN can be too wide as well as too narrow."], "structure": {"origin_choice": 2, "cell": {"a": 7.263, "b": 13.219, "c": 6.625}, "sites": [["Rb", "2a", 0.25, 0.25, 0.0577], ["Rb", "4e", 0.25, 0.0075, 0.669], ["Au", "2b", 0.25, 0.75, 0.8137], ["Sn", "4e", 0.25, 0.6328, 0.1658], ["Sn", "4f", 0.5358, 0.25, 0.5394]], "relaxed_in": "r²SCAN", "before_relaxation": {"source": "a calculated one from the Materials Project", "space_group": "Pmmn", "origin_choice": 2, "cell": {"a": 7.274, "b": 13.219, "c": 6.623}, "sites": [["Rb", "2a", 0.25, 0.25, 0.0553], ["Rb", "4e", 0.25, 0.0074, 0.6708], ["Au", "2b", 0.25, 0.75, 0.8168], ["Sn", "4e", 0.25, 0.6325, 0.1688], ["Sn", "4f", 0.5361, 0.25, 0.5367]]}}, "values": {"formation_energy_eV_per_atom": -0.392, "energy_above_hull_meV_per_atom": 0, "cohesive_energy_eV_per_atom": 2.73, "band_gap_eV": 0.79, "gap_is_direct": false, "least_direct_gap_eV": 1.01, "density_g_per_cm3": 4.85, "volume_Å3_per_atom": 39.76, "magnetic_order": "none", "formation_energy_with_spin_orbit_eV_per_atom": -0.391, "band_gap_with_spin_orbit_eV": 0.76, "least_direct_gap_with_spin_orbit_eV": 0.94, "dimensions_of_bonding": 3, "is_polar": false, "nearest_neighbours_Å": {"Au–Sn": 2.8, "Rb–Au": 3.54}, "neighbours": {"Rb1": "2 Au at 3.73 Å, 8 Sn (2 at 3.81, 2 at 4.01 and 4 at 4.22 Å) and 2 Rb at 4.11 Å", "Rb2": "1 Au at 3.54 Å, 8 Sn at 3.78 to 4.14 Å and 3 Rb (1 at 4.11 and 2 at 4.27 Å)", "Au": "4 Sn (2 at 2.80 and 2 at 2.81 Å) and 4 Rb (2 at 3.54 and 2 at 3.73 Å)", "Sn1": "1 Au at 2.80 Å, 3 Sn (2 at 2.94 and 1 at 3.10 Å) and 6 Rb at 3.78 to 4.22 Å", "Sn2": "1 Au at 2.81 Å, 3 Sn (2 at 2.94 and 1 at 3.11 Å) and 6 Rb at 3.81 to 4.01 Å"}, "lowest_mixture_of_other_formulas": [{"formula": "RbSn", "space_group": "I4_1/acd", "share_of_atoms": 0.5, "formation_energy_eV_per_atom": -0.374, "structure_is_from": "the Materials Project"}, {"formula": "RbAuSn2", "space_group": "Cmcm", "share_of_atoms": 0.5, "formation_energy_eV_per_atom": -0.32, "structure_is_from": "Alexandria"}], "energy_above_that_mixture_meV_per_atom": -46}, "notes_on_the_results": {"notes": ["No moments survive from a start with parallel spins.", "The band gap is indirect, from the zone-boundary point k = (0.5, 0.5, 0.5) to the zone-boundary point k = (0.5, 0.5, 0). The least direct gap lies at Γ. Here k is in the reciprocal axes of the conventional cell."]}, "run_times": {"relaxation_and_ground_state": ["r²SCAN single point, 3 runs (16 atoms): from 9 s (24 k-points) to 43 s (18 k-points, spin-polarised) on 4 vCPUs, summing to 65 s.", "r²SCAN relaxation, 2 runs (16 atoms): 35 s (64 k-points, 2 steps) and 88 s (36 k-points, 7 steps) on 4 vCPUs (Intel Xeon).", "r²SCAN single point with band energies (16 atoms, 48 k-points, bands at 72 k-points): 3 s on one H100 GPU.", "r²SCAN single point with band energies, 2 runs (16 atoms, 48 k-points): 23 s (bands at 17 k-points) and 48 s (bands at 36 k-points) on 4 vCPUs (Intel Xeon 6975P-C).", "r²SCAN+SOC single point with band energies (16 atoms, 24 k-points, bands at 10 k-points): 46 s on 4 vCPUs (AMD EPYC 9R45).", "Together these used 20 vCPU-minutes and 3 s of an H100."]}}